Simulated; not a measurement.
{"formula": "V2Fe4GeSi", "space_group": "P4/mmm", "property": "magnetic ground state among collinear orders", "method": {"name": "r²SCAN", "program": "dft", "known_error": "On metals of V to Ni other than oxides and halides in our tests, it told rightly whether a magnet has a net moment or is an antiferromagnet in 82 of 96, made strong magnets' net moments 14% too large on average, and gave moments to 13 of 22 that have no magnetic order. Its competing phases and elements may have used one too. Put on one zero, their energies agreed within 0.13 meV per atom in nine of ten, but about one magnetic run in fifty ended in another state."}, "notes": ["The moments are spins alone, and a site's is that within a sphere whose radius is about 0.4 of its atom's shortest bond.", "r²SCAN puts the magnetic metals Cr, Fe and Co too low in energy beside many of their compounds, so one that has been made can seem unstable, most of all where that element is among its competing phases.", "Plain r²SCAN's moments in the antiferromagnetic metals that we tested were about right where the measured ones are large, but 1 to 2 μB too high where those are about 2 μB or less. Plain r²SCAN also gives moments, small or large, to many metals that have no magnetic order."], "caution": "Some of these results are doubtful; see the notes after them.", "structure": {"cell": {"a": 3.997, "c": 5.763}, "sites": [["V", "1a", 0, 0, 0], ["V", "1d", 0.5, 0.5, 0.5], ["Fe", "4i", 0, 0.5, 0.2452], ["Ge", "1b", 0, 0, 0.5], ["Si", "1c", 0.5, 0.5, 0]], "relaxed_in": "r²SCAN", "starting_structure": "a calculated one from the Open Quantum Materials Database"}, "values": {"magnetic_order": "antiferromagnetic", "kind_of_order_is_decided_in_this_method": true, "net_moment_μB_per_formula_unit": 0.0, "site_moments_μB": {"Fe": [1.64, -1.64]}, "list_of_orders": [{"order": "the ground state's order (spins opposed in 2/5 of the Fe–Fe pairs at 2.83 Å and none at 2.94 Å)", "energy_meV_per_magnetic_atom": -131}, {"order": "spins opposed in 1/5 of the Fe–Fe pairs at 2.83 Å and all at 2.94 Å", "energy_meV_per_magnetic_atom": -111}, {"order": "spins opposed in 3/5 of the Fe–Fe pairs at 2.83 Å and none at 2.94 Å", "energy_meV_per_magnetic_atom": -62}, {"order": "spins opposed in all of the Fe–V1 pairs at 2.45 Å, none of the Fe–Fe pairs at 2.83 Å and all at 2.94 Å (0.9 μB on only half of the V)", "energy_meV_per_magnetic_atom": -55}, {"order": "Fe opposed to V (spins opposed in all of the Fe–V1 pairs at 2.45 Å, all of the Fe–V2 pairs at 2.48 Å, none of the Fe–Fe pairs at 2.83 Å and none at 2.94 Å) (0.4 μB on V and 0.8 μB on Fe)", "energy_meV_per_magnetic_atom": 0}]}, "ground_state": {"method": "r²SCAN", "program": "dft", "energy_above_hull_meV_per_atom": 36}, "notes_on_the_results": {"notes": ["By their coarse meshes of k-points, the list's energies can be several meV off.", "Spins are opposed in 2/5 of the Fe–Fe pairs at 2.83 Å and in none at 2.94 Å. The spins form alternating (110) layers, 2.8 Å apart.", "This is the lowest state found from 29 collinear starts. The list's distances and energies, per Fe, are from rougher runs with fewer k-points, on one structure close to the final one. With the two compared states relaxed and with the full k-points, this state lies 119 meV per Fe below parallel spins. The list leaves out further states, from −60 up.", "In its magnetic order, a distortion strains the crystal by up to 1.9%, which is averaged out in the structure that is given.", "In the relaxed state with parallel spins, an ion's moment is under half of its size here, so that difference isn't a coupling of the spins."]}}